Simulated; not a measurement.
{"formula": "BaSrZn2O2Te2", "space_group": "P3m1", "property": "electronic permittivity and Born charges", "method": {"name": "HSE06 perturbation theory, with the ions held, on the structure from r²SCAN", "program": "dft", "known_error": "In our tests of HSE06 on 19 crystals without moments, the electronic permittivity was typically 2% from the measured one, and at worst 35% too low."}, "notes": ["The indices and the reflectance, at normal incidence, hold well below the gap and above the vibrations, and the polarisability is by Clausius and Mossotti's relation. A single permittivity is a mean over directions, and the single index and the reflectance follow from the mean electronic permittivity. The principal indices are listed lowest first, and the birefringence is their spread.", "Tensors have x along a and y in the plane of a and b, and a Born tensor is that of the atom at its site's listed position, with a row for each direction of the field. An element's sites are numbered in the structure's order.", "The structure's stability wasn't tested in HSE06.", "The values leave out spin–orbit coupling.", "The remaining notes are on the crystal's structure and ground state.", "The gap in r²SCAN is typically 20 to 30% too narrow, by our tests.", "With spin–orbit coupling a gap in r²SCAN is usually too narrow, so it needn't be nearer the real one than the gap without."], "caution": "Some of these results are doubtful; see the notes after them.", "structure": {"cell": {"a": 4.253, "c": 12.599}, "sites": [["Ba", "1a", 0, 0, 0], ["Sr", "1b", "1/3", "2/3", 0.5003], ["Zn", "1c", "2/3", "1/3", 0.3066], ["Zn", "1c", "2/3", "1/3", 0.7916], ["O", "1c", "2/3", "1/3", 0.4566], ["O", "1c", "2/3", "1/3", 0.942], ["Te", "1a", 0, 0, 0.7074], ["Te", "1b", "1/3", "2/3", 0.222]], "relaxed_in": "r²SCAN", "starting_structure": "a calculated one from the Open Quantum Materials Database"}, "values": {"electronic_permittivity": 5.22, "refractive_index": 2.29, "principal_refractive_indices": [2.092, 2.376, 2.376], "birefringence": 0.284, "reflectance_below_the_gap": 0.153, "electronic_polarisability_Å3_per_formula_unit": 27.6, "electronic_permittivity_tensor": [[5.65, 0, 0], [0, 5.65, 0], [0, 0, 4.38]], "born_charges_e": [{"site": "Ba", "mean": 2.7, "tensor": [[2.67, 0, 0], [0, 2.67, 0], [0, 0, 2.76]]}, {"site": "Sr", "mean": 2.57, "tensor": [[2.43, 0, 0], [0, 2.43, 0], [0, 0, 2.85]]}, {"site": "Zn1", "mean": 2.01, "tensor": [[2.23, 0, 0], [0, 2.23, 0], [0, 0, 1.58]]}, {"site": "Zn2", "mean": 2.04, "tensor": [[2.25, 0, 0], [0, 2.25, 0], [0, 0, 1.63]]}, {"site": "O1", "mean": -2.48, "tensor": [[-2.25, 0, 0], [0, -2.25, 0], [0, 0, -2.93]]}, {"site": "O2", "mean": -2.64, "tensor": [[-2.53, 0, 0], [0, -2.53, 0], [0, 0, -2.87]]}, {"site": "Te1", "mean": -2.1, "tensor": [[-2.42, 0, 0], [0, -2.42, 0], [0, 0, -1.46]]}, {"site": "Te2", "mean": -2.1, "tensor": [[-2.37, 0, 0], [0, -2.37, 0], [0, 0, -1.56]]}]}, "ground_state": {"method": "r²SCAN", "program": "dft", "energy_above_hull_meV_per_atom": 29, "magnetic_order": "none"}, "notes_on_the_results": {"notes": ["Those differ slightly, which adds to the error of any difference between the runs, and can by itself fail a check.", "The field's k-mesh was a little too coarse. So HSE06's response is corrected by two thirds of the change that r²SCAN shows from that mesh to a converged one, since HSE06's electronic permittivity changed by about that share in our tests. Uncorrected, the mean electronic permittivity is 5.13."]}, "run_times": {"this_property": ["HSE06 single point (8 atoms, 36 k-points): 14 s on 16 vCPUs (AMD EPYC).", "HSE06 DFPT permittivity and Born charges with their ground state (8 atoms, 36 k-points): 4.5 min on 16 vCPUs (AMD EPYC).", "r²SCAN DFPT permittivity and Born charges with their ground state (8 atoms, 36 k-points): 55 s on 4 vCPUs (AMD EPYC).", "r²SCAN DFPT permittivity and Born charges with their ground state (8 atoms, 144 k-points, further k-points of its own for the field's response): 27 s on 16 vCPUs (AMD EPYC).", "Together these used 86 vCPU-minutes."]}}